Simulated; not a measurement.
{"formula": "La2SiO5", "space_group": "C2/c", "property": "Seebeck coefficient against doping and temperature", "of": {"carriers": "electrons"}, "method": {"name": "Boltzmann equation at a constant relaxation time, on HSE06's bands with spin–orbit coupling, as our own script fitted them to its levels and r²SCAN's", "program": "The DFT code and BoltzTraP2 26.3.1", "known_error": "In our only tests with gaps over 1 eV in r²SCAN, on three oxides and TiCoSb, whose gaps reach 2.2 eV, it fell short of all 14 measured coefficients, typically by a third. Our checks add no k-points between the lines that a note describes, so a value can occasionally be off by several times what they show, above all where many bands cross near an edge, as in a supercell."}, "notes": ["Each mass is that of one parabolic band with as many electrons and the same conductivity or Seebeck coefficient. The Seebeck mass is null where no such band was found.", "The values without an axis are for grains of all orientations side by side. In so low a symmetry the axes are the conductivity's principal ones, which are found anew at each doping and temperature.", "While one sign of carrier conducts, the coefficient depends on how the relaxation time changes with energy, and not on its length. The second set of values has scattering in proportion to the density of states, which in doped crystals missed measurements by more, nearly always falling short, and sometimes had the wrong sign.", "The highest power factor is sought among the dopings of 10¹⁷ to 10²¹ per cm³ that give the coefficient the carriers' own sign, and leave the Fermi level within 0.5 eV of the gap.", "Doping only moves the Fermi level in the static crystal's bands, which is crude at 10²¹ per cm³. Phonon drag and polarons are left out, and whether the crystal can be so doped or so heated isn't calculated.", "The remaining notes are on the crystal's structure and ground state.", "The gap in r²SCAN is typically 20 to 30% too narrow, by our tests."], "caution": "The crystal's structure or ground state is in some doubt; see the notes after the results.", "structure": {"cell": {"a": 11.433, "b": 11.853, "c": 11.655, "beta": 98.8}, "sites": [["La", "8f", 0.0253, 0.1383, 0.4294], ["La", "8f", 0.1411, 0.3571, 0.9302], ["La", "8f", 0.1915, 0.3327, 0.2575], ["Si", "4e", 0, 0.8725, 0.25], ["Si", "8f", 0.1683, 0.4023, 0.5595], ["O", "4e", 0, 0.248, 0.25], ["O", "8f", 0.0217, 0.0514, 0.637], ["O", "8f", 0.0595, 0.3123, 0.5389], ["O", "8f", 0.1155, 0.2077, 0.7898], ["O", "8f", 0.1293, 0.4818, 0.1197], ["O", "8f", 0.1659, 0.22, 0.0767], ["O", "8f", 0.2047, 0.4439, 0.4344], ["O", "8f", 0.2159, 0.1567, 0.3661]], "relaxed_in": "r²SCAN", "starting_structure": "a calculated one from the Materials Project"}, "values": {"net_doping_per_cm3": [1e+18, 1e+19, 1e+20, 1e+21], "seebeck_coefficient_microvolt_per_K": {"300 K": [-445, -251, -94, 1], "600 K": [-538, -341, -159, -9], "900 K": [-587, -390, -198, -25]}, "seebeck_coefficient_with_scattering_by_density_of_states_microvolt_per_K": {"300 K": [-396, -204, -55, 44], "600 K": [-481, -285, -106, 44], "900 K": [-530, -333, -143, 30]}, "seebeck_coefficient_by_axis_microvolt_per_K": {"best conducting": {"300 K": [-447, -253, -96, null], "600 K": [-542, -346, -164, null], "900 K": [-594, -397, -206, -38]}, "second": {"300 K": [-444, -250, -92, 6], "600 K": [-535, -338, -155, 3], "900 K": [-582, -384, -192, -10]}, "third": {"300 K": [-443, -250, -92, 5], "600 K": [-534, -338, -155, 0], "900 K": [-582, -385, -193, -16]}}, "conductivity_over_relaxation_time_1e18_per_ohm_m_s": {"300 K": [0.039, 0.38, 3.5, 17], "600 K": [0.034, 0.34, 3.2, 15], "900 K": [0.029, 0.29, 2.7, 13]}, "conductivity_over_relaxation_time_by_axis_1e18_per_ohm_m_s": {"best conducting": {"300 K": [0.047, 0.46, 4.3, 25], "600 K": [0.043, 0.42, 4.0, 22], "900 K": [0.037, 0.37, 3.4, 19]}, "second": {"300 K": [0.036, 0.35, 3.2, 14], "600 K": [0.031, 0.31, 2.9, 12], "900 K": [0.026, 0.26, 2.4, 10]}, "third": {"300 K": [0.034, 0.33, 3.0, 13], "600 K": [0.029, 0.29, 2.7, 12], "900 K": [0.024, 0.24, 2.2, 9.9]}}, "fermi_level_above_the_conduction_band_bottom_eV": {"300 K": [-0.07, 0.0, 0.1, 0.37], "600 K": [-0.2, -0.08, 0.07, 0.35], "900 K": [-0.35, -0.17, 0.03, 0.33]}, "conductivity_mass_in_electron_masses": {"300 K": [0.73, 0.73, 0.81, 1.6], "600 K": [0.82, 0.82, 0.89, 1.9], "900 K": [0.97, 0.98, 1.1, 2.2]}, "seebeck_mass_in_electron_masses": {"300 K": [0.69, 0.69, 0.72, null], "600 K": [0.7, 0.71, 0.71, null], "900 K": [0.69, 0.69, 0.68, 0.28]}, "highest_power_factor_over_relaxation_time_1e10_W_per_m_K2_s": {"300 K": 3.2, "600 K": 8.0, "900 K": 11}, "doping_at_that_power_factor_per_cm3": {"300 K": 5e+19, "600 K": 1e+20, "900 K": 1e+20}, "seebeck_coefficient_at_that_power_factor_microvolt_per_K": {"300 K": -133, "600 K": -153, "900 K": -174}, "gap_of_these_bands_eV": 5.56}, "ground_state": {"method": "r²SCAN", "program": "dft", "energy_above_hull_meV_per_atom": 76, "magnetic_order": "none"}, "notes_on_the_results": {"notes": ["The bands are r²SCAN's, corrected by a fit to HSE06's own levels at 34 k-points. Near the edges the fit misses a point that is left out of it by about 4 meV, on average.", "The bands have a gap of 5.56 eV, against a gap of 4.50 eV in r²SCAN with spin–orbit coupling. HSE06 places f bands only roughly, so these results would be unreliable if the narrow f bands of La lay near a band edge, which this calculation doesn't tell.", "Within 0.3 eV of their bottom, the conduction bands have minima at Γ (one valley).", "The sums count the calculated bands' states within 1.2 eV of the band edges, with BoltzTraP2's limit on the Fermi function's argument (fd._FD_XMAX) set to 60. For the second set, our script finds the mean squared velocity at each energy in bins of 0.005 meV, on up to eight randomly shifted k-meshes.", "BoltzTraP2 interpolated the bands from 303 k-points that symmetry leaves distinct, and misses further points near the edges by about 1 meV. The crystal's lattice planes lie up to 11.5 Å apart, so each k-point near a band edge was put on a line of 12 across the zone, at right angles to those planes. As a check, the sums were repeated with lines of half as many, and with a Fourier series that is smoother from one line to the next, each time with other random shifts. That changes the given tables of Seebeck coefficients and conductivities by 5% or less, with a coefficient's size taken as at least 86 μV/K and at most 500. Any that it changes by over 5%, or doesn't give, is null, as is an axis's coefficient wherever its conductivity is. So is any mass or power factor that rests on one, or itself changes by over 10%, or whose best doping isn't settled. A Seebeck mass is also null where the coefficient is under 10 μV/K in size.", "The remaining notes are on the crystal's structure and ground state.", "The crystal lies 76 meV per atom above another structure of this formula, one from the Materials Project in space group P2_1/c."]}, "run_times": {"this_property": ["r²SCAN+SOC single point with band energies, 7 runs (48 atoms, 16 k-points): from 75 s (bands at 5 k-points) to 4.8 min (bands at 34 k-points) on 16 vCPUs (Intel Xeon), summing to 20 min.", "Gaussian-process model of a hybrid's correction to the bands, 3 runs: 1 to 2 s each on 4 vCPUs (AMD EPYC), summing to 4 s.", "HSE06+SOC single point with band energies, 5 runs (48 atoms, 9 k-points, bands at 6 k-points, light settings): 21 to 36 min each on 8 vCPUs (Intel Xeon), summing to 2.3 h.", "r²SCAN+SOC single point with band energies, 5 runs (48 atoms, 16 k-points, bands at 39 k-points): 3.6 to 8.2 min each on 16 vCPUs (Intel Xeon), summing to 31 min.", "BoltzTraP2, band interpolation and Boltzmann transport, 3 runs (48 atoms, 38 bands): from 18 s (303 irreducible k-points) to 29 s (168 irreducible k-points) on 4 vCPUs (AMD EPYC), summing to 70 s.", "BoltzTraP2, band interpolation and search for valleys (48 atoms, 38 bands, 114 irreducible k-points): 3 s on 4 vCPUs (AMD EPYC).", "Together these used 32 vCPU-hours."]}}